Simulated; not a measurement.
{"material": "amorphous SiO₂/largely crystalline HfO₂ with an oxide layer of 50% Al and 50% Tc", "family": "dipole layers between amorphous silica and largely crystalline hafnia", "design": {"dopant": "Tc", "codopant": "Al", "share": 50}, "added_cations_1e14_per_cm2": {"Al": 3.63, "Tc": 3.63}, "method": "Learned potentials made this structure. NEP89 quenched the two films, and PET-MAD relaxed them, and then, with every mass set to 25 u, melted the middle of the stack at 5000 K, held it at 3200 K for 4.5 ps, cooled it to 1400 K in 9 ps and then to 100 K, and relaxed it. r²SCAN at 500 eV (PAW, Γ point, dipole correction) then relaxed it for up to 12 steps, towards 0.12 eV/Å. Atoms tagged 0 stayed where the potentials put them, and those tagged 2 moved as one body. The undoped stacks' and crystalline oxides' values were calculated beforehand in the DFT code, with the same PAW files. A threshold shift is the vacuum step of a blank, which is the same stack with a layer of HfO₂, less this stack's. In trials with Tc alone, no chain of bonds joined the silica to the hafnia in 8 of 11 cells. The shift of such a cell is that of two separate faces with the oxide between them, and not of a bonded gate stack.", "check_against_measurements": "This method missed its check: for six elements, differences between mean shifts were 0.32 V off, where 0.25 was allowed and predicting no change gives 0.44. That supports a large change's direction, and not its size. The other quantities are unchecked. Measured with Al alone, in other stacks: +40 mV for each 10¹⁴/cm² (Suarez-Segovia et al., IEEE Electron Device Letters), and +0.12 V for 0.56 nm of its oxide (Zheng et al., IEEE Transactions on Electron Devices, 2022). No measured shift was compared for Tc.", "limits": "There is no silicon channel, gate metal or fixed charge, and the layer was put at the interface by hand. The potentials have no explicit long-range electrostatics. PET-MAD's energies favour large dipoles more than r²SCAN's do, so it probably exaggerates differences between layers. The slab's free faces can set its gap. The melt's height is fixed by an assumed volume for each oxide, which the added thickness mostly repeats.", "note": "This is one small glass. Its step scatters from glass to glass by 0.6 to 1.2 V, depending on the layer, so only the mean of many is a prediction. A state's shares are as the DFT code divides it among the atoms, and another division would give other shares.", "zero_of_the_shifts": "The blank only adds HfO₂ to HfO₂, which should shift nothing, yet its vacuum step lies 0.26 ± 0.05 V from that of the stack with no layer, for an unknown cause. So the zero of these shifts is unsure by about that much, and those from the blank were mostly more negative than the measured ones.", "left_out_of_the_mean_because": "the gap was under 0.2 eV", "r2SCAN": {"vacuum_step_hafnia_less_silica_eV": -1.905, "slab_gap_eV": 0.03, "highest_filled_state_shares": {"O": 0.93, "Si": 0.05, "Hf": 0.0, "Tc": 0.02, "Al": 0.0}, "lowest_empty_state_shares": {"O": 0.46, "Si": 0.0, "Hf": 0.02, "Tc": 0.5, "Al": 0.01}, "threshold_shift_V": 0.488, "largest_force_left_eV_per_angstrom": 0.1, "dopants": {"Al": {"effective_coordination_number": 3.91, "oxygen_bond_angstrom": 1.758, "share_of_its_oxygens_on_Si": 0.56, "share_of_its_oxygens_on_Hf": 0.31}, "Tc": {"effective_coordination_number": 3.89, "oxygen_bond_angstrom": 1.729, "share_of_its_oxygens_on_Si": 0.12, "share_of_its_oxygens_on_Hf": 0.41}}, "Si_O_Si_bridges": 42, "oxygens_on_one_Si": 12, "O_O_bonds": 0}, "structure_from_the_learned_potentials": {"cell_angstrom": [10.5, 10.5, 31.0], "elements": "O O O O O O Si O O O O O Si Si O O Si O O Si O O Si Si O O O Si O Si Si O O O O O Si O O O Si O O Si Si Si O Si Si Si Si Si O O Si Si O O O O O Si O O Si O O O O O O O Hf O Hf Hf O Hf Hf Hf O Hf O O O O O O O Hf Hf O Hf Hf O O O O Hf O O O Hf O O O O Hf O O O O O Hf O O O Hf Hf Hf O Hf O O O Hf Hf O O O O O O O O O O Hf Hf O O O Hf O Tc O O O O O O O Tc O Tc O O O O O O O O O O Al Al Al Al Tc O O", "tags": "1101110100001111010000111111010101100110101000101111100111111001100000012111212122221221212121112122112121121112211121111222212211221222212111221111111111111111111111111111", "positions_angstrom": [[8.179, 4.092, 11.88], [8.47, 0.653, 14.324], [5.738, 10.232, 6.56], [7.851, 9.025, 12.297], [5.986, 6.322, 19.364], [4.371, 0.854, 10.84], [6.43, 6.566, 7.788], [2.539, 7.762, 12.068], [1.25, 0.537, 7.673], [0.655, 1.933, 5.553], [3.642, 8.702, 6.998], [6.142, 5.999, 9.31], [9.421, 1.295, 13.239], [5.213, 6.969, 10.238], [10.069, 1.181, 9.276], [6.008, 0.133, 12.645], [0.728, 7.141, 8.189], [2.223, 1.771, 9.741], [9.621, 7.134, 5.643], [8.644, 1.46, 8.528], [10.139, 5.967, 7.947], [3.02, 0.403, 5.88], [7.068, 5.349, 15.303], [2.742, 2.209, 13.994], [8.748, 8.176, 9.833], [10.412, 3.231, 10.884], [0.048, 8.582, 11.729], [3.913, 7.212, 12.748], [0.461, 9.756, 5.448], [6.252, 9.004, 12.092], [0.999, 1.764, 8.71], [4.651, 6.278, 11.604], [2.16, 6.698, 7.537], [1.141, 7.379, 9.742], [8.68, 1.461, 11.823], [4.944, 6.432, 7.074], [1.363, 0.512, 6.057], [8.013, 2.574, 9.576], [1.658, 4.589, 14.971], [7.773, 0.113, 8.302], [3.182, 0.456, 9.807], [8.379, 9.39, 6.131], [8.291, 5.309, 14.284], [7.14, 9.61, 7.188], [4.124, 10.233, 6.938], [3.674, 7.267, 7.709], [7.34, 5.004, 16.878], [10.28, 2.947, 6.538], [1.49, 8.37, 10.962], [8.978, 8.116, 11.379], [4.733, 1.175, 12.336], [8.834, 2.885, 10.964], [8.543, 6.697, 12.057], [0.056, 8.493, 7.594], [9.87, 8.713, 6.141], [5.334, 2.94, 14.428], [3.493, 0.885, 13.345], [5.06, 8.374, 13.003], [5.936, 4.375, 14.721], [2.277, 9.143, 14.635], [10.498, 5.189, 12.836], [9.252, 5.818, 6.59], [8.962, 2.128, 7.076], [5.906, 8.417, 10.632], [8.905, 5.301, 12.742], [9.746, 4.379, 5.947], [3.961, 7.389, 9.304], [6.796, 8.162, 7.852], [7.65, 5.815, 6.996], [4.055, 0.388, 8.431], [0.745, 3.134, 7.853], [2.277, 9.709, 10.354], [5.173, 6.672, 24.022], [8.298, 4.16, 21.669], [8.671, 4.068, 18.17], [10.374, 3.373, 21.286], [5.172, 2.788, 25.496], [4.844, 0.346, 20.251], [3.422, 4.084, 25.126], [5.241, 8.113, 18.607], [1.673, 2.789, 25.498], [6.924, 9.335, 25.123], [10.423, 0.305, 23.737], [6.922, 2.834, 23.541], [8.34, 10.184, 19.492], [5.175, 8.04, 25.493], [5.172, 10.48, 25.548], [3.343, 1.721, 19.872], [3.421, 2.833, 23.541], [1.953, 8.065, 18.185], [3.423, 9.334, 25.123], [8.622, 6.843, 21.672], [6.92, 4.084, 25.125], [7.336, 0.67, 18.204], [1.804, 1.705, 21.941], [0.079, 9.737, 21.056], [3.423, 0.306, 23.734], [8.462, 2.223, 17.789], [8.671, 6.67, 24.023], [10.426, 8.085, 23.537], [10.47, 1.691, 20.07], [7.014, 4.208, 19.497], [10.423, 9.332, 25.124], [5.331, 2.608, 12.801], [3.424, 5.557, 23.736], [6.306, 6.824, 15.333], [5.111, 1.51, 21.923], [1.672, 6.67, 24.021], [2.041, 4.329, 17.647], [1.709, 4.181, 21.318], [5.418, 4.124, 21.597], [8.673, 8.039, 25.494], [8.672, 10.481, 25.552], [6.874, 2.727, 21.425], [3.379, 7.458, 19.437], [0.478, 7.507, 19.35], [10.424, 2.832, 23.543], [1.676, 0.505, 20.232], [10.43, 7.734, 21.235], [3.354, 3.138, 21.447], [3.793, 3.0, 14.923], [5.174, 1.421, 24.023], [3.424, 8.084, 23.539], [1.672, 5.23, 25.548], [5.172, 5.23, 25.55], [6.853, 5.717, 21.197], [1.673, 1.42, 24.025], [8.674, 2.79, 25.498], [5.31, 8.883, 20.513], [4.128, 4.313, 19.446], [8.669, 5.23, 25.552], [6.921, 5.556, 23.736], [1.728, 7.099, 21.855], [6.926, 8.085, 23.538], [1.672, 8.039, 25.492], [6.925, 0.308, 23.735], [1.674, 10.48, 25.551], [3.624, 7.92, 21.441], [10.422, 4.084, 25.127], [4.631, 5.529, 17.034], [5.186, 6.71, 21.937], [8.59, 1.489, 21.856], [8.675, 1.422, 24.026], [10.42, 5.557, 23.738], [7.552, 8.468, 16.038], [9.968, 4.699, 16.671], [8.9, 7.776, 15.348], [1.392, 6.869, 16.57], [6.383, 9.335, 15.002], [1.757, 1.463, 15.14], [6.448, 1.57, 19.816], [2.188, 3.061, 12.792], [1.102, 10.305, 14.819], [0.149, 9.852, 16.108], [5.383, 4.588, 18.334], [8.135, 9.983, 16.711], [3.09, 9.842, 21.092], [5.598, 3.062, 17.66], [3.684, 6.601, 14.222], [10.188, 2.612, 13.64], [1.866, 9.964, 18.508], [6.066, 1.702, 15.14], [5.486, 10.168, 18.327], [7.05, 7.811, 17.592], [0.216, 0.11, 13.309], [6.804, 0.408, 14.297], [4.526, 6.869, 15.702], [0.582, 3.609, 12.461], [9.332, 0.432, 20.667], [1.149, 5.115, 16.465], [4.002, 8.007, 16.961], [9.926, 4.362, 19.628]]}, "structure_after_r2SCAN": {"cell_angstrom": [10.5, 10.5, 31.0], "elements": "O O O O O O Si O O O O O Si Si O O Si O O Si O O Si Si O O O Si O Si Si O O O O O Si O O O Si O O Si Si Si O Si Si Si Si Si O O Si Si O O O O O Si O O Si O O O O O O O Hf O Hf Hf O Hf Hf Hf O Hf O O O O O O O Hf Hf O Hf Hf O O O O Hf O O O Hf O O O O Hf O O O O O Hf O O O Hf Hf Hf O Hf O O O Hf Hf O O O O O O O O O O Hf Hf O O O Hf O Tc O O O O O O O Tc O Tc O O O O O O O O O O Al Al Al Al Tc O O", "tags": "1101110100001111010000111111010101100110101000101111100111111001100000012111212122221221212121112122112121121112211121111222212211221222212111221111111111111111111111111111", "positions_angstrom": [[8.322, 4.033, 11.933], [8.663, 0.568, 14.289], [5.738, 10.232, 6.56], [7.898, 8.942, 12.31], [6.136, 6.386, 19.315], [4.405, 0.881, 10.827], [6.43, 6.566, 7.788], [2.579, 7.772, 12.078], [1.25, 0.537, 7.673], [0.655, 1.933, 5.553], [3.642, 8.702, 6.998], [6.142, 5.999, 9.31], [9.613, 1.24, 13.222], [5.225, 6.983, 10.224], [10.073, 1.172, 9.27], [6.14, 0.158, 12.57], [0.728, 7.141, 8.189], [2.221, 1.761, 9.746], [9.621, 7.134, 5.643], [8.644, 1.46, 8.528], [10.139, 5.967, 7.947], [3.02, 0.403, 5.88], [7.235, 5.412, 15.268], [2.932, 2.24, 13.989], [8.791, 8.231, 9.818], [10.519, 3.201, 10.872], [0.096, 8.609, 11.718], [3.97, 7.25, 12.743], [0.461, 9.756, 5.448], [6.31, 9.005, 12.061], [0.999, 1.764, 8.71], [4.701, 6.307, 11.608], [2.16, 6.698, 7.537], [1.154, 7.375, 9.746], [8.838, 1.411, 11.826], [4.944, 6.432, 7.074], [1.363, 0.512, 6.057], [8.057, 2.565, 9.615], [1.849, 4.593, 14.924], [7.773, 0.113, 8.302], [3.204, 0.468, 9.808], [8.379, 9.39, 6.131], [8.472, 5.359, 14.27], [7.14, 9.61, 7.188], [4.124, 10.233, 6.938], [3.674, 7.267, 7.709], [7.512, 5.084, 16.845], [10.28, 2.947, 6.538], [1.536, 8.373, 10.953], [9.046, 8.102, 11.355], [4.866, 1.209, 12.289], [8.945, 2.844, 10.97], [8.694, 6.639, 11.968], [0.056, 8.493, 7.594], [9.87, 8.713, 6.141], [5.527, 2.987, 14.365], [3.677, 0.908, 13.356], [5.097, 8.439, 12.985], [6.112, 4.427, 14.673], [2.56, 9.181, 14.571], [10.648, 5.152, 12.823], [9.252, 5.818, 6.59], [8.962, 2.128, 7.076], [5.939, 8.425, 10.608], [9.058, 5.284, 12.723], [9.746, 4.379, 5.947], [3.961, 7.389, 9.304], [6.796, 8.162, 7.852], [7.65, 5.815, 6.996], [4.055, 0.388, 8.431], [0.745, 3.134, 7.853], [2.328, 9.71, 10.365], [5.319, 6.733, 23.977], [8.456, 4.206, 21.624], [8.84, 4.112, 18.123], [10.544, 3.404, 21.248], [5.318, 2.849, 25.45], [4.986, 0.426, 20.193], [3.569, 4.145, 25.08], [5.377, 8.186, 18.568], [1.819, 2.85, 25.452], [7.07, 9.396, 25.078], [10.569, 0.366, 23.692], [7.069, 2.895, 23.496], [8.471, 10.25, 19.435], [5.322, 8.101, 25.448], [5.319, 10.542, 25.502], [3.486, 1.793, 19.828], [3.567, 2.894, 23.495], [2.086, 8.127, 18.129], [3.569, 9.396, 25.078], [8.769, 6.898, 21.618], [7.067, 4.145, 25.08], [7.474, 0.738, 18.15], [1.934, 1.776, 21.889], [0.229, 9.792, 21.004], [3.569, 0.367, 23.688], [8.638, 2.27, 17.754], [8.817, 6.732, 23.978], [10.572, 8.146, 23.491], [10.612, 1.732, 20.02], [7.193, 4.293, 19.451], [10.569, 9.393, 25.079], [5.469, 2.646, 12.739], [3.57, 5.618, 23.691], [6.481, 6.891, 15.29], [5.264, 1.56, 21.872], [1.819, 6.731, 23.976], [2.234, 4.347, 17.596], [1.869, 4.243, 21.275], [5.58, 4.174, 21.558], [8.82, 8.1, 25.449], [8.819, 10.542, 25.507], [7.037, 2.776, 21.389], [3.509, 7.549, 19.386], [0.623, 7.578, 19.299], [10.57, 2.893, 23.498], [1.828, 0.57, 20.183], [10.579, 7.798, 21.19], [3.51, 3.202, 21.409], [3.996, 3.025, 14.904], [5.32, 1.482, 23.977], [3.57, 8.145, 23.493], [1.819, 5.291, 25.503], [5.319, 5.291, 25.504], [7.007, 5.789, 21.171], [1.819, 1.482, 23.98], [8.82, 2.851, 25.453], [5.448, 8.955, 20.461], [4.33, 4.373, 19.396], [8.815, 5.291, 25.506], [7.068, 5.618, 23.69], [1.872, 7.17, 21.806], [7.073, 8.146, 23.492], [1.819, 8.1, 25.447], [7.072, 0.37, 23.69], [1.82, 10.541, 25.505], [3.76, 7.992, 21.396], [10.568, 4.145, 25.082], [4.803, 5.61, 16.998], [5.331, 6.777, 21.88], [8.736, 1.529, 21.807], [8.821, 1.483, 23.981], [10.567, 5.618, 23.692], [7.73, 8.539, 16.009], [10.164, 4.687, 16.614], [9.074, 7.794, 15.36], [1.546, 6.877, 16.521], [6.546, 9.404, 14.978], [1.952, 1.464, 15.135], [6.604, 1.637, 19.761], [2.344, 3.057, 12.781], [1.349, 10.29, 14.808], [0.442, 9.769, 16.112], [5.583, 4.668, 18.289], [8.374, 10.024, 16.69], [3.229, 9.911, 21.051], [5.81, 3.137, 17.613], [3.816, 6.615, 14.216], [10.378, 2.557, 13.628], [2.052, 10.023, 18.461], [6.302, 1.759, 15.043], [5.625, 10.239, 18.272], [7.192, 7.903, 17.569], [0.432, 0.076, 13.315], [6.979, 0.428, 14.204], [4.701, 6.932, 15.664], [0.731, 3.58, 12.43], [9.476, 0.479, 20.615], [1.34, 5.123, 16.413], [4.152, 8.075, 16.904], [10.094, 4.382, 19.576]]}, "run_times": ["melt and quench of 2 cells with the learned potential PET-MAD, 64 runs (172 atoms): 3,551 to 6,414 s each on 4 vCPUs (AMD EPYC, Intel Xeon).", "r²SCAN relaxation, 128 runs (172 atoms): 168 to 1,793 s each on 16 vCPUs (AMD EPYC, Intel Xeon).", "HSE06 single point, 2 runs (172 atoms): 1,101 to 1,253 s each on 16 vCPUs (AMD EPYC, Intel Xeon)."]}